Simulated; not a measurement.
{"formula": "La5AuSe8", "space_group": "I-4", "property": "orbital make-up of the electronic states", "method": {"name": "r²SCAN+rVV10, with Löwdin's projections of the states", "program": "our DFT code", "known_error": "In our tests on 61 crystals, our DFT code and VASP agreed within 0.05 eV on a centre and 1 point on a share nine times in ten, but another choice of orbitals often changes a share by 10 to 60% of itself, and typically moves a centre by 0.1 eV, or by 0.3 for an early metal's d and 0.7 for a metal's p."}, "notes": ["Our DFT code projects the states on free atoms' orbitals, made orthogonal by Löwdin's method, and our own script averages over energy, so counts and shares are approximate.", "A shell's centre is the mean energy of the middle 80% of its filled states, over all its element's atoms, and its marks are the means around their 10% and 90% points. Its count includes its share of the bonds, so a formally empty shell has one too.", "Energies are from the valence-band top, and states are counted down to −12 eV, or −17 for La 5d and Se 4p. A shell may have gaps between its marks, so its centre is a mean and needn't be a level. Weight in a distant band can pull a mark far out, and the centre too.", "The shares of the highest filled and the lowest empty state are means over any states that are degenerate with them. Those within 0.3 eV can differ, since a flatter band nearby can outweigh that state.", "The rest of the states lies in shells that aren't named, such as most elements' outer s, or in no orbital, as between the atoms. Most metals' empty p shells aren't projected on, so their neighbours' counts and shares take in part of that weight.", "The d shell of La is wide enough to take in part of the neighbours' states, so its weight in the filled states can be too high.", "The f shell of La is empty in the free atom, so its count is mixed in from other states, and its weight in the filled states depends much on the projection.", "r²SCAN puts the empty f levels of La too low, so their share of the lowest empty states can be too high.", "These states are calculated without spin–orbit coupling, which would split Au 5d and Se 4p."], "caution": "The crystal's structure or ground state is in some doubt; see the notes after the results.", "values": {"filled_shells": {"La 5d": {"electrons_per_atom": 1.8, "centre_eV": null, "lower_mark_eV": null, "upper_mark_eV": -1.4}, "La 4f": {"electrons_per_atom": 0.2, "centre_eV": -1.88, "lower_mark_eV": -3.5, "upper_mark_eV": -0.8}, "Au 5d": {"electrons_per_atom": 9.8, "centre_eV": -2.83, "lower_mark_eV": -4.0, "upper_mark_eV": -1.2}, "Se 4p": {"electrons_per_atom": 4.6, "centre_eV": -2.66, "lower_mark_eV": -4.2, "upper_mark_eV": -1.1}}, "shares_within_0.3_eV_of_the_valence_band_top_percent": {"Se 4p": 56, "Au 5d": 25, "La 5d": 11, "La 4f": 4, "the rest": 4}, "shares_within_0.3_eV_of_the_conduction_band_bottom_percent": {"La 5d": 49, "La 4f": 12, "Se 4p": 10, "Au 5d": 1, "the rest": 29}, "shares_of_the_highest_filled_state_percent": {"Se 4p": 56, "Au 5d": 25, "La 5d": 11, "La 4f": 4, "the rest": 4}, "shares_of_the_lowest_empty_state_percent": {"La 5d": 44, "Se 4p": 9, "La 4f": 8, "the rest": 38}}, "structure": {"cell": {"a": 8.951, "c": 9.176}, "sites": [["La", "2a", 0, 0, 0], ["La", "8g", 0.1308, 0.251, 0.6148], ["Au", "2c", 0, 0.5, 0.25], ["Se", "8g", 0.0632, 0.1876, 0.2927], ["Se", "8g", 0.0802, 0.3169, 0.9303]], "relaxed_in": "r²SCAN+rVV10", "starting_structure": "a calculated one from the Alexandria database"}, "ground_state": {"method": "r²SCAN+rVV10", "program": "our DFT code", "energy_above_hull_meV_per_atom": 87, "magnetic_order": "none"}, "notes_on_the_results": {"notes": ["Part of La 5d lies far down, among the s bands, which pull its lower mark down to −11.2 eV, and can pull its centre too, which comes out at −3.60 eV, so neither is given as a value.", "The remaining notes are on the crystal's structure and ground state.", "At its size, the gap in r²SCAN+rVV10 is typically 20 to 40% too narrow, by our tests, and can be under half the real one."]}, "run_times": {"this_property": ["Our DFT code, r²SCAN+rVV10 single point with density of states (14 atoms, 4×4×4 k-mesh, 9×9×9 k-mesh for the density of states): 59 s on 16 vCPUs (Intel Xeon)."]}}